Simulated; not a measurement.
{"formula": "Nd2BiN", "space_group": "P4/nmm", "property": "Seebeck coefficient against doping and temperature", "of": {"carriers": "holes"}, "method": {"name": "Boltzmann equation at a constant relaxation time, on HSE06's bands without spin–orbit coupling, as our own script fitted them to its levels and r²SCAN's", "program": "Our DFT code and BoltzTraP2 26.3.1", "known_error": "In our tests on five undoped semimetals at 300 K, it had the wrong sign in two, and missed the measured coefficients by 8 to 79 μV/K, while it gave another, Fe₂VAl, a false gap of about 1 eV. In later tests with our DFT code on ScAs and WSi₂, whose bands overlap by over 1 eV, it had the right signs, and missed their small coefficients by up to 7 μV/K. Our only test on a doped crystal whose bands overlap by over 0.1 eV in r²SCAN was Cu₃SbSe₄, which is really a semiconductor, and there it missed measured coefficients by up to 370 μV/K. Those tests were with spin–orbit coupling."}, "notes": ["BoltzTraP2 interpolated the bands from 496 k-points that symmetry leaves distinct, and misses further points near the edges by about 5 meV.", "Each mass is that of one parabolic band with as many holes and the same conductivity or Seebeck coefficient. Those are of the holes alone, and count the undoped crystal's own among them.", "The values without an axis are for grains of all orientations side by side.", "While one sign of carrier conducts, the coefficient depends on how the relaxation time changes with energy, and not on its length. The second set of values has scattering in proportion to the density of states, which in doped crystals missed measurements by more, nearly always falling short, and sometimes had the wrong sign. Among undoped semimetals it had the measured sign in CoSi, NbP, NbAs, TaAs and ScAs, but on r²SCAN's bands not in Fe₂VAl.", "Doping only moves the Fermi level in the static crystal's bands, which is crude at 10²¹ per cm³. Phonon drag and polarons are left out, and whether the crystal can be so doped or so heated isn't calculated.", "The remaining notes are on the crystal's structure and ground state.", "Nd is calculated as trivalent, with its 4f electrons held in the core, so their moment and levels are left out. Its PAW file is pslibrary's, regenerated with an added f projector that was set by agreement with VASP.", "The ground state's values with spin–orbit coupling are our DFT code's without it, plus the changes that VASP finds in r²SCAN, since our DFT code can't add it with our PAW files that hold 4f electrons in the core."], "caution": "Some of these results are doubtful; see the notes after them.", "values": {"net_doping_per_cm3": [1e+18, 1e+19, 1e+20, 1e+21], "seebeck_coefficient_microvolt_per_K": {"300 K": [1, 2, 9, 27], "600 K": [9, 11, 28, 53], "900 K": [17, 19, 37, 74]}, "seebeck_coefficient_with_scattering_by_density_of_states_microvolt_per_K": {"300 K": [-4, -3, 9, 14], "600 K": [-6, -5, 8, 25], "900 K": [-8, -7, 4, 32]}, "seebeck_coefficient_by_axis_microvolt_per_K": {"a": {"300 K": [-36, -36, -37, 34], "600 K": [-45, -44, -28, 64], "900 K": [-41, -40, -20, 84]}, "c": {"300 K": [83, 82, 66, 20], "600 K": [123, 122, 105, 41], "900 K": [144, 142, 129, 64]}}, "conductivity_over_relaxation_time_1e18_per_ohm_m_s": {"300 K": [22, 22, 23, 73], "600 K": [25, 25, 26, 72], "900 K": [29, 29, 30, 71]}, "conductivity_over_relaxation_time_by_axis_1e18_per_ohm_m_s": {"a": {"300 K": [23, 23, 19, 57], "600 K": [25, 25, 22, 56], "900 K": [30, 30, 28, 56]}, "c": {"300 K": [21, 22, 31, 100], "600 K": [24, 25, 33, 100], "900 K": [28, 28, 35, 100]}}, "undoped_seebeck_coefficient_microvolt_per_K": {"300 K": 1, "600 K": 9, "900 K": 17}, "undoped_seebeck_coefficient_with_scattering_by_density_of_states_microvolt_per_K": {"300 K": -4, "600 K": -7, "900 K": -8}, "undoped_seebeck_coefficient_by_axis_microvolt_per_K": {"a": {"300 K": -36, "600 K": -46, "900 K": -42}, "c": {"300 K": 83, "600 K": 124, "900 K": 144}}, "undoped_conductivity_over_relaxation_time_1e18_per_ohm_m_s": {"300 K": 22, "600 K": 25, "900 K": 29}, "undoped_conductivity_over_relaxation_time_by_axis_1e18_per_ohm_m_s": {"a": {"300 K": 23, "600 K": 25, "900 K": 30}, "c": {"300 K": 21, "600 K": 24, "900 K": 28}}, "undoped_carriers_of_each_sign_per_cm3": {"300 K": 9.9e+19, "600 K": 1.3e+20, "900 K": 1.7e+20}, "fermi_level_below_the_valence_band_top_eV": {"300 K": [0.08, 0.09, 0.12, 0.39], "600 K": [0.08, 0.08, 0.12, 0.38], "900 K": [0.08, 0.08, 0.11, 0.37]}, "conductivity_mass_in_electron_masses": {"300 K": [0.29, 0.29, 0.3, 0.39], "600 K": [0.31, 0.31, 0.32, 0.39], "900 K": [0.34, 0.34, 0.34, 0.4]}, "seebeck_mass_in_electron_masses": {"300 K": [0.73, 0.73, 0.71, 0.91], "600 K": [0.77, 0.77, 0.78, 0.91], "900 K": [0.81, 0.81, 0.82, 0.93]}, "highest_power_factor_over_relaxation_time_1e10_W_per_m_K2_s": {"300 K": 6.3, "600 K": 21, "900 K": 39}, "doping_at_that_power_factor_per_cm3": {"300 K": 7e+20, "600 K": 8e+20, "900 K": 1e+21}, "seebeck_coefficient_at_that_power_factor_microvolt_per_K": {"300 K": 34, "600 K": 58, "900 K": 74}, "overlap_of_these_bands_eV": 0.21}, "structure": {"origin_choice": 2, "cell": {"a": 4.705, "c": 9.347}, "sites": [["Nd", "2a", 0.75, 0.25, 0], ["Nd", "2c", 0.25, 0.25, 0.3262], ["Bi", "2c", 0.25, 0.25, 0.6942], ["N", "2c", 0.25, 0.25, 0.0826]], "relaxed_in": "r²SCAN+rVV10", "starting_structure": "a calculated one from the Materials Project"}, "ground_state": {"method": "r²SCAN+rVV10", "program": "our DFT code", "energy_above_hull_meV_per_atom": 10, "magnetic_order_without_4f_moments": "none"}, "notes_on_the_results": {"notes": ["The bands are r²SCAN's, corrected by a fit to HSE06's own levels at 89 k-points. Near the edges the fit misses a point that is left out of it by about 24 meV, on average.", "The bands have an overlap of 0.21 eV, against an overlap of 0.36 eV in r²SCAN. A narrow gap or an overlap can change much with the method, and these results with it. The 4f electrons of Nd are held in the core. That leaves out their moments, which would scatter the carriers, and their levels, which may lie in the gap and trap them.", "Within 0.3 eV of their top, the valence bands have maxima at a point near k = (0.08, 0.08, 0) (4 valleys), at Γ (one valley, 0.04 eV lower), at a point near k = (0, 0, 0.38) (2 valleys, 0.12 eV lower) and at a point near k = (0.01, 0.01, 0.5) (one valley, 0.29 eV lower). Here k is in the reciprocal axes of the conventional cell. Near the valence band's top the fit misses one of HSE06's own levels by 61 meV, so a valley there may be only the fit's, and the holes' masses and coefficients may be well off. Near the conduction band's bottom the fit misses one of HSE06's own levels by 47 meV. Valleys with a barrier of under 15 meV between them count as one.", "These bands leave out spin–orbit coupling, which our DFT code can't give with the PAW files that we made to hold 4f in the core. It would change the coefficient wherever it splits or moves a band's edge. In VASP's r²SCAN, the bands have an overlap of 0.29 eV with it, and an overlap of 0.34 eV without.", "If the real crystal has a gap, even HSE06 may leave it too narrow or closed, since the structure was relaxed without one, which can move the bonds that set it.", "The undoped crystal's own electrons and holes change the coefficient by 10 μV/K or more up to 10²⁰ per cm³ at 300 K, up to 10²⁰ at 600 K and up to 10²⁰ at 900 K, and the second set's often at heavier doping and lower temperature too. Those values hang on the overlap, and on giving electrons and holes the same relaxation time.", "The undoped values hang on the overlap, and the coefficient above all on the assumption that electrons and holes have the same relaxation time. At 300, 600 and 900 K the two sets disagree even in its sign, so the bands alone don't settle it.", "The highest power factor is sought among the dopings of 10¹⁷ to 10²¹ per cm³ that give the coefficient the carriers' own sign, and leave the Fermi level within 0.5 eV of the overlap. At 900 K it is still rising at one of those limits. At 300, 600 and 900 K its coefficient is under 100 μV/K in size, so the carriers' own conduction of heat would leave a poor thermoelectric.", "The remaining notes are on the crystal's structure and ground state.", "The ground state's bands, in r²SCAN+rVV10, touch or overlap only slightly, and that functional can close a real gap."]}, "run_times": {"this_property": ["Our DFT code, r²SCAN single point, 2 runs (8 atoms): 9 s (75 k-points) and 23 s (432 k-points) on 4 vCPUs (Intel Xeon).", "Our DFT code, r²SCAN single point with band energies, 4 runs (8 atoms): from 11 s (294 k-points, bands at 220 k-points) to 14 s (294 k-points, bands at 245 k-points) on 16 vCPUs (Intel Xeon), summing to 50 s.", "Our DFT code, r²SCAN single point with band energies, 7 runs (8 atoms): from 17 s (294 k-points, bands at 12 k-points) to 33 s (294 k-points, bands at 98 k-points) on 4 vCPUs (Intel Xeon), summing to 2.5 min.", "Gaussian-process model of a hybrid's correction to the bands, 5 runs: 2 s each on 4 vCPUs, summing to 10 s.", "Our DFT code, HSE06 single point with band energies, 4 runs (8 atoms, 75 k-points, light settings): from 4.1 min (bands at 18 k-points) to 8.3 min (bands at 23 k-points) on 16 vCPUs (Intel Xeon), summing to 22 min.", "BoltzTraP2, band interpolation and Boltzmann transport (8 atoms, 8 bands, 496 irreducible k-points): 9 s on 4 vCPUs (Intel Xeon).", "BoltzTraP2, band interpolation and search for valleys (8 atoms, 8 bands, 496 irreducible k-points): 11 s on 4 vCPUs (Intel Xeon).", "Together these used 6.3 vCPU-hours."]}}